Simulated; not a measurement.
{"formula": "Cs2KHfOF5", "space_group": "I4mm", "property": "band gap", "method": {"name": "HSE06, without phonons or spin–orbit coupling, but for the values that name the coupling", "program": "dft"}, "notes": ["The change that spin–orbit coupling makes to the gap is from HSE06 made self-consistent with it."], "values": {"band_gap_eV": 6.38, "gap_type": "direct", "valence_top_at": "Γ", "conduction_bottom_at": "Γ", "least_direct_gap_eV": 6.38, "band_gap_with_spin_orbit_eV": 6.35, "least_direct_gap_with_spin_orbit_eV": 6.35}, "structure": {"cell": {"a": 6.53, "c": 9.342}, "sites": [["Cs", "4b", 0, 0.5, 0], ["K", "2a", 0, 0, 0.2427], ["Hf", "2a", 0, 0, 0.7622], ["O", "2a", 0, 0, 0.9621], ["F", "2a", 0, 0, 0.527], ["F", "8c", 0.2205, 0.2205, 0.7379]], "relaxed_in": "r²SCAN", "starting_structure": "a calculated one from the Alexandria database"}, "ground_state": {"method": "r²SCAN", "program": "dft", "energy_above_hull_meV_per_atom": 4, "band_gap_eV": 5.49, "band_gap_with_spin_orbit_eV": 5.46, "magnetic_order": "none"}, "notes_on_the_results": {"on_the_method": {"known_error": "In our tests on 19 crystals other than halides to which it gave over 6 eV, HSE06 missed the measured gap, mostly an edge of absorption, by 0.65 eV on average, and was usually too narrow."}}, "run_times": {"this_property": ["HSE06 single point with band energies (10 atoms, 3×3×3 k-mesh, bands at 4 k-points): 11 s on 16 vCPUs (Intel Xeon).", "HSE06 single point (10 atoms, 16 k-points): 9 s on 16 vCPUs (Intel Xeon).", "HSE06+SOC single point (10 atoms, 16 k-points): 33 s on 16 vCPUs (Intel Xeon).", "Together these used 14 vCPU-minutes."]}}